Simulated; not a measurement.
{"formula": "Na4Ag2BiP", "space_group": "Amm2", "property": "vacancy", "of": {"defect": "Ag vacancy", "charge": 0}, "method": {"name": "r²SCAN supercell, relaxed in a fixed cell", "program": "dft", "known_error": "In 25 pure metals the vacancy's energy was 0.3 eV from the measured one on average and up to 1.1 eV off, and five vacancies other than O's in compounds with a gap were 0.2 to 1.1 eV too low; no alloy or metallic compound was checked, and of magnetic compounds only two oxides, whose O vacancies were 0.3 and 0.9 eV too high."}, "notes": ["It is in a supercell of 64 atoms that repeats every 11.8 Å.", "In the compound the chemical potential of Ag is at most its element's, and wherever it is lower, the vacancy costs less by as much.", "Only the neutral defect was calculated, though in a crystal with a gap a charged one may cost less.", "The values leave out spin–orbit coupling.", "The remaining notes are on the crystal's structure and ground state.", "With spin–orbit coupling a gap in r²SCAN is usually too narrow, so it needn't be nearer the real one than the gap without."], "structure": {"cell": {"a": 5.655, "b": 9.04, "c": 7.658}, "sites": [["Na", "4d", 0, 0.171, 0], ["Na", "4e", 0.5, 0.1844, 0.2889], ["Ag", "4c", 0.2517, 0, 0.6805], ["Bi", "2a", 0, 0, 0.3683], ["P", "2b", 0.5, 0, 0.9422]], "relaxed_in": "r²SCAN", "starting_structure": "a calculated one from the Open Quantum Materials Database"}, "values": {"formation_energy_with_its_atom_put_in_its_element_eV": 1.13, "the_same_with_no_atom_moved_eV": 1.21, "element_as": "fcc Ag (space group Fm-3m)", "change_of_net_moment_muB": 1.0}, "ground_state": {"method": "r²SCAN", "program": "dft", "energy_above_hull_meV_per_atom": 18, "magnetic_order": "none"}, "notes_on_the_results": {"notes": ["Relaxing moves the nearest atoms: 1 P by 0.01 Å inwards; 1 Bi by 0.23 Å inwards; 2 Ag by between 0.19 Å inwards and 0.01 Å outwards.", "The crystal's gap in r²SCAN is 0.90 eV, and the vacancy leaves 1.0 empty states about 0.2 eV above the valence band.", "A learned potential (PET-OMat) gave DFT its first guess, and found no other low minimum by pushing the atoms around this vacancy.", "The remaining notes are on the crystal's structure and ground state.", "At its size, the gap in r²SCAN is typically 20 to 40% too narrow, by our tests, and can be under half the real one."]}, "run_times": {"this_property": ["The learned potential PET-OMat, relaxations of a supercell with a vacancy (63 atoms, 1 defect position): 40 s on 16 vCPUs (AMD EPYC).", "r²SCAN relaxation in a fixed cell, 3 runs (9 k-points): from 44 s (64 atoms, 4 steps) to 1.9 min (63 atoms, spin-polarised, 6 steps) on 16 vCPUs (Intel Xeon), summing to 3.9 min.", "r²SCAN single point, 4 runs (63 atoms, spin-polarised): from 75 s (9 k-points) to 4.1 min (32 k-points) on 16 vCPUs (Intel Xeon), summing to 8.4 min.", "r²SCAN single point (8 atoms, 72 k-points): 13 s on 4 vCPUs (Intel Xeon).", "Together these used 3.5 vCPU-hours.", "Its runs, timed or not, include those on the perfect crystal, but not any shared ones behind its element's energy."]}}